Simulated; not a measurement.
{"subject": "A step of wet etching: the Sn–N bond of Sn(OH)₃–NHSn(OH)₃, attacked in water by F⁻, with 3 further water molecules", "context": "The cluster is a free molecule that stands for one site of the oxidised surface of a nitride of Sn, with no lattice to hold it. A metal starts with at most four neighbours here, fewer than it has in many solids, and so may react far more easily than its film. Its levels include its uptake of water, which is taken to be fast, so they aren't like for like with a nonmetal's. It can take up only the case's own few waters, which it shares with any second metal, so it may still have too few. The etchant is met in ammonium fluoride and buffered HF. Clusters and etchants are crossed systematically, so this needn't be a workable etch, and one step's rate isn't a film's etch rate.", "cluster_smiles": "[OH][Sn]([OH])([OH])[NH:2][Sn:1]([OH])([OH])[OH]", "etchant_smiles": "[F-:3]", "numbered_atoms": "1 is the centre, 2 leaves it, and 3 or an atom like it attacks. Protons on N, O, S and halogens are free to move, so the names are of the starting forms.", "total_charge": -1, "method": {"search": "A learned potential (OrbMol-v2), with a correction for the solvent that we fitted to DFT, searched at random for the complexes, intermediates and saddles, with protons passing directly or by way of the other molecules. It kept only paths on which the named etchant breaks the named bond, though a water may bind the centre too, and which leave the cluster's other bonds whole. So an attack by another of the molecules, on another bond or on a capping group may be faster. It also left out structures with a further bridge to a metal, which can be much lower. Most of that search ran on a quicker network that we taught to copy the potential, which then refined the lowest. A second search tried more of the waters on each metal, and other ways of sharing them and their protons, at the minima and saddles of the likelier paths, and a third did so again at those that then seemed to decide the barrier. DFT converged those that seemed clearly lower, and ωB97M-V chose among them. B3LYP-D4 binds each of a metal's ligands about 10 kJ/mol more weakly than ωB97M-V. That, and its liking for H₃O⁺, were then allowed for in choosing those forms, the paths and the side wells. All structures are closed shells, so no path by way of radicals, or of the solid's own electrons and holes, was searched.", "structures_and_vibrations": "B3LYP-D4 in PySCF, in a C-PCM continuum of water with SMD's radii (but at least 2 Å for metals), then converged the lowest candidates, followed each saddle downhill to both its ends by relaxations in short steps, and gave the vibrations, by differences of its forces. Its basis is def2-SVP on H to F, and def2-TZVP on heavier atoms without the main groups' f functions, with diffuse functions on N, chalcogens and halogens. Every structure, vibration and energy here is from DFT or beyond. ", "energies": "Final energies are single points by PySCF, in the def2-TZVPD basis with density fitting, in SMD's continuum of water at 25 °C, with SMD18's radii for Br and I and at least 2 Å for each metal. Elements past Kr have def2's scalar-relativistic core potentials, and there is no other relativity, no spin–orbit coupling and no counterpoise correction. The second continuum is C-PCM, with 1.2 times the van der Waals radii (1.32 Å for H, and at least 2.4 Å for metals) and no surface tensions. The values in a vacuum are on the same structures. There most ions with two or more negative charges don't bind their last electrons, which only the basis holds in. CCSD(T) is a composite estimate of its basis limit in a vacuum, with ωB97M-V's solvation energy added: Hartree–Fock in quadruple zeta, MP2's correlation extrapolated from triple and quadruple zeta (both by PySCF), and Psi4's DLPNO-CCSD(T) less its local MP2 in triple zeta, with its normal cut-offs, but for a tight one on pairs and looser ones on triples. The bases are jun-cc-pV(n+d)Z for H, B to F and Al to Cl, cc-pwCVnZ for the d block, and aug-cc-pwCVnZ less its highest diffuse shell for the heavier p block, with core potentials from Cu on. The d block's outer cores and the heavier p block's d shells are correlated, and other cores are frozen. On 14 small reactions of ours, the local approximation was 0.014 eV (0.6% of their mean size) from canonical CCSD(T) on average, and at most 0.04 eV (3%), and bound every complex a little too weakly.", "charges_and_bond_orders": "Charges, Wiberg's bond orders (both in intrinsic atomic orbitals) and frontier levels are ωB97M-V's in SMD. Atoms are numbered by their lines in that point's own structure, and angles are in degrees.", "free_energies": "A free energy adds to each method's energy the zero-point and thermal terms of a rigid rotor and harmonic oscillator, with Grimme's free-rotor entropy for soft modes, at 1 mol/L. Each state is the lowest arrangement that was found for it, with no symmetry number or entropy of conformers, so values are for one bond. Changes of conformer and of hydrogen bonds, the moves of protons away from an intermediate's centre or within the reactants' and products' complexes, and a metal's uptake of water are all taken to be fast.", "barriers_and_rates": "The barrier is the largest rise in free energy along the path, from the separate reactants, their complex, or any intermediate that is reached before that rise's top. B3LYP-D4, with estimated thermal terms, judges which minima off the path are so reached. But where such a minimum seemed deep enough to raise the barrier, and its way in lay within about 30 kJ/mol of that top, ωB97M-V at 25 °C settles it for all methods. Every method's barrier is along the path that is lowest by ωB97M-V, which needn't be its own lowest. Rates are Eyring's, with no tunnelling or recrossing. The continuum is that of pure water at 25 °C at every temperature, which is a rough stand-in for a hot or concentrated bath, and its own entropy is counted in the energy. Bringing molecules together costs a gas's entropy here, so a barrier from the separate reactants probably grows too fast with temperature, by roughly 15 kJ/mol in 100 K, and these rates give no reliable activation energy."}, "known_errors": "These calculations missed their check against measurements, in every method. On 31 measured rates of molecules in water, ωB97M-V's barriers are 13 kJ/mol (17%) off on average, which is over a hundredfold in rate. It orders 49 of 53 clearly different pairs of molecules' rates rightly, but its differences are about as far off as the measured ones are large. Against 19 etch rates of Si, Ge and their compounds, each taken as one site's barrier, it's 27 kJ/mol (30%) off, and orders only 16 of 21 clear pairs rightly, so it doesn't predict selectivities. Its 22 activation energies are 30 kJ/mol (51%) too low on average. No molecule tested an oxidation, fluoride's attack on Si, or any bond of Si or Ge but Si–O, and nothing tested HfO₂, ZrO₂, a low-k film or any III–V compound but AlN. For metals, ωB97M-V's barriers are 15 kJ/mol (29%) too low on average for eight exchanges on dissolved Al and Ga. Against nine etch rates of metals' oxides they are 44 (54%) too low, and order only 8 of 14 clear pairs rightly. In our own tests, three new searches in place of the one, with an earlier and less thorough way of following them up, moved 102 barriers by 4 kJ/mol (6%) on average, 13 of them by over 10, and by at most 26. Converging and vibrating the structures again in a triple-zeta basis on every atom moved 21 smaller cases' barriers by 1.2 kJ/mol (1.4%) on average, and by at most 4. The forces leave out the grid's response. Adding it, on a finer grid, moved 34 structures' free energies by 0.3 kJ/mol on average (0.4% of a typical barrier), and by at most 3.", "separate_reactants": {"about": "The zero of every level is the cluster alone at 1 mol/L, and the etchant together with its waters at 1 mol/L, each in the continuum. Its metal has taken up no more water there, so the other levels include any that it then binds.", "cluster": {"centre": "Sn6", "centre's_charge": 1.98, "centre's_neighbours": [{"atoms": "Sn6–N5", "group": "NH(Sn), which leaves", "length_ang": 2.005, "bond_order": 0.8, "charge": -1.17, "hydrogen_bonds_accepted": 0}, {"atoms": "Sn6–O7", "group": "OH", "length_ang": 1.989, "bond_order": 0.69, "charge": -0.92, "hydrogen_bonds_accepted": 0, "angle_from_the_leaving_atom": 116}, {"atoms": "Sn6–O8", "group": "OH", "length_ang": 2.0, "bond_order": 0.65, "charge": -0.9, "hydrogen_bonds_accepted": 1, "angle_from_the_leaving_atom": 101}, {"atoms": "Sn6–O9", "group": "OH", "length_ang": 1.986, "bond_order": 0.69, "charge": -0.93, "hydrogen_bonds_accepted": 0, "angle_from_the_leaving_atom": 115}], "highest_filled_eV": -10.188, "lowest_empty_eV": -0.367, "imaginary_modes_counted_as_real_per_cm": ["10i"]}, "etchant_with_its_waters": {"molecules": "F⁻ + 3 H₂O", "highest_filled_eV": -11.043, "imaginary_modes_counted_as_real_per_cm": ["44i"]}}, "mechanism": "binding first: the metal takes a new group, beside its waters or in place of one, and the bond breaks afterwards", "lowest_path_found": [{"point": "the reactants' complex", "molecules": "Sn₂H₁₃NO₉ + F⁻", "free_energy_at_25_C_kJ_per_mol": {"ωB97M-V": -84.4, "PBE0-D3(BJ)": -75.3, "r²SCAN-D4": -106.3, "LC-ωPBE-D3(BJ)": -78.9, "ωB97M-V in C-PCM": -104.4}, "energy_without_thermal_terms_by_ωB97M-V_kJ_per_mol": -183.9, "centre": "Sn6", "centre's_charge": 1.95, "centre's_neighbours": [{"atoms": "Sn6–N5", "group": "NH₂(Sn), which leaves", "length_ang": 2.175, "bond_order": 0.49, "charge": -0.95, "hydrogen_bonds_accepted": 0}, {"atoms": "Sn6–O8", "group": "OH", "length_ang": 2.012, "bond_order": 0.64, "charge": -0.95, "hydrogen_bonds_accepted": 0, "angle_from_the_leaving_atom": 89}, {"atoms": "Sn6–O9", "group": "OH", "length_ang": 2.037, "bond_order": 0.57, "charge": -0.9, "hydrogen_bonds_accepted": 1, "angle_from_the_leaving_atom": 85}, {"atoms": "Sn6–O11", "group": "OH", "length_ang": 2.032, "bond_order": 0.57, "charge": -0.9, "hydrogen_bonds_accepted": 1, "angle_from_the_leaving_atom": 85}, {"atoms": "Sn6–O13", "group": "OH", "length_ang": 2.041, "bond_order": 0.6, "charge": -0.96, "hydrogen_bonds_accepted": 0, "angle_from_the_leaving_atom": 173}]}, {"point": "saddle 1", "what": "Between the two ends of its descents, Sn6–F10 forms and H21 moves from F10 to O7.", "unstable_mode_per_cm": "84i", "that_mode_mostly_changes": ["Sn6–F10"], "free_energy_at_25_C_kJ_per_mol": {"ωB97M-V": -72.4, "PBE0-D3(BJ)": -56.3, "r²SCAN-D4": -91.5, "LC-ωPBE-D3(BJ)": -62.8, "ωB97M-V in C-PCM": -87.1}, "energy_without_thermal_terms_by_ωB97M-V_kJ_per_mol": -162.9, "centre": "Sn6", "centre's_charge": 1.92, "centre's_neighbours": [{"atoms": "Sn6–N5", "group": "NH₂(Sn), which leaves", "length_ang": 2.191, "bond_order": 0.48, "charge": -0.95, "hydrogen_bonds_accepted": 0}, {"atoms": "Sn6–O8", "group": "OH", "length_ang": 2.039, "bond_order": 0.6, "charge": -0.96, "hydrogen_bonds_accepted": 0, "angle_from_the_leaving_atom": 171}, {"atoms": "Sn6–O9", "group": "OH", "length_ang": 2.051, "bond_order": 0.54, "charge": -0.89, "hydrogen_bonds_accepted": 1, "angle_from_the_leaving_atom": 83}, {"atoms": "Sn6–F10", "group": "FH", "length_ang": 2.99, "bond_order": 0.06, "charge": -0.6, "hydrogen_bonds_accepted": 0, "angle_from_the_leaving_atom": 93}, {"atoms": "Sn6–O11", "group": "OH", "length_ang": 2.027, "bond_order": 0.61, "charge": -0.96, "hydrogen_bonds_accepted": 0, "angle_from_the_leaving_atom": 90}, {"atoms": "Sn6–O13", "group": "OH", "length_ang": 2.019, "bond_order": 0.62, "charge": -0.96, "hydrogen_bonds_accepted": 0, "angle_from_the_leaving_atom": 90}], "other_changing_bonds": [{"atoms": "O7–H21", "length_ang": 1.313, "bond_order": 0.33}, {"atoms": "F10–H21", "length_ang": 1.059, "bond_order": 0.49}]}, {"point": "intermediate 1", "what": "an intermediate with the bond whole, and a new group other than water on the metal", "molecules": "Sn₂H₁₃NO₉F⁻", "free_energy_at_25_C_kJ_per_mol": {"ωB97M-V": -126.0, "PBE0-D3(BJ)": -106.9, "r²SCAN-D4": -146.1, "LC-ωPBE-D3(BJ)": -116.4, "ωB97M-V in C-PCM": -143.8}, "energy_without_thermal_terms_by_ωB97M-V_kJ_per_mol": -222.5, "centre": "Sn6", "centre's_charge": 1.95, "centre's_neighbours": [{"atoms": "Sn6–N5", "group": "NH₂(Sn), which leaves", "length_ang": 2.173, "bond_order": 0.5, "charge": -0.95, "hydrogen_bonds_accepted": 0}, {"atoms": "Sn6–O8", "group": "OH₂", "length_ang": 2.226, "bond_order": 0.32, "charge": -0.75, "hydrogen_bonds_accepted": 0, "angle_from_the_leaving_atom": 90}, {"atoms": "Sn6–O9", "group": "OH", "length_ang": 2.044, "bond_order": 0.58, "charge": -0.97, "hydrogen_bonds_accepted": 0, "angle_from_the_leaving_atom": 174}, {"atoms": "Sn6–F10", "group": "F", "length_ang": 2.037, "bond_order": 0.44, "charge": -0.7, "hydrogen_bonds_accepted": 0, "angle_from_the_leaving_atom": 91}, {"atoms": "Sn6–O11", "group": "OH", "length_ang": 2.075, "bond_order": 0.5, "charge": -0.9, "hydrogen_bonds_accepted": 1, "angle_from_the_leaving_atom": 85}, {"atoms": "Sn6–O13", "group": "OH", "length_ang": 2.049, "bond_order": 0.57, "charge": -0.98, "hydrogen_bonds_accepted": 0, "angle_from_the_leaving_atom": 87}]}, {"point": "saddle 2", "what": "Between the two ends of its descents, Sn6–N5 breaks.", "unstable_mode_per_cm": "121i", "that_mode_mostly_changes": ["N5–Sn6"], "free_energy_at_25_C_kJ_per_mol": {"ωB97M-V": -60.5, "PBE0-D3(BJ)": -42.7, "r²SCAN-D4": -77.4, "LC-ωPBE-D3(BJ)": -48.6, "ωB97M-V in C-PCM": -81.7}, "energy_without_thermal_terms_by_ωB97M-V_kJ_per_mol": -156.2, "centre": "Sn6", "centre's_charge": 1.99, "centre's_neighbours": [{"atoms": "Sn6–N5", "group": "NH₂(Sn), which leaves", "length_ang": 3.17, "bond_order": 0.06, "charge": -1.0, "hydrogen_bonds_accepted": 1}, {"atoms": "Sn6–O7", "group": "OH", "length_ang": 2.005, "bond_order": 0.65, "charge": -0.95, "hydrogen_bonds_accepted": 0, "angle_from_the_leaving_atom": 173}, {"atoms": "Sn6–O8", "group": "OH", "length_ang": 2.003, "bond_order": 0.64, "charge": -0.96, "hydrogen_bonds_accepted": 0, "angle_from_the_leaving_atom": 63}, {"atoms": "Sn6–O9", "group": "OH", "length_ang": 2.065, "bond_order": 0.51, "charge": -0.9, "hydrogen_bonds_accepted": 1, "angle_from_the_leaving_atom": 90}, {"atoms": "Sn6–F10", "group": "F", "length_ang": 2.044, "bond_order": 0.43, "charge": -0.7, "hydrogen_bonds_accepted": 0, "angle_from_the_leaving_atom": 84}, {"atoms": "Sn6–O13", "group": "OH", "length_ang": 2.034, "bond_order": 0.56, "charge": -0.89, "hydrogen_bonds_accepted": 1, "angle_from_the_leaving_atom": 75}]}, {"point": "the products' complex", "molecules": "SnH₆O₅F⁻ + SnH₇NO₄", "free_energy_at_25_C_kJ_per_mol": {"ωB97M-V": -119.3, "PBE0-D3(BJ)": -102.5, "r²SCAN-D4": -139.4, "LC-ωPBE-D3(BJ)": -110.5, "ωB97M-V in C-PCM": -139.6}, "energy_without_thermal_terms_by_ωB97M-V_kJ_per_mol": -214.3, "centre": "Sn6", "centre's_charge": 1.97, "centre's_neighbours": [{"atoms": "Sn6–N5", "group": "NH₃(Sn), which leaves", "length_ang": 6.242, "bond_order": 0, "charge": -0.79, "hydrogen_bonds_accepted": 0}, {"atoms": "Sn6–O7", "group": "OH₂", "length_ang": 2.231, "bond_order": 0.31, "charge": -0.74, "hydrogen_bonds_accepted": 0}, {"atoms": "Sn6–O8", "group": "OH", "length_ang": 2.054, "bond_order": 0.54, "charge": -0.92, "hydrogen_bonds_accepted": 1}, {"atoms": "Sn6–O9", "group": "OH", "length_ang": 2.05, "bond_order": 0.57, "charge": -0.98, "hydrogen_bonds_accepted": 0}, {"atoms": "Sn6–F10", "group": "F", "length_ang": 2.049, "bond_order": 0.42, "charge": -0.71, "hydrogen_bonds_accepted": 0}, {"atoms": "Sn6–O11", "group": "OH", "length_ang": 2.051, "bond_order": 0.56, "charge": -0.99, "hydrogen_bonds_accepted": 0}, {"atoms": "Sn6–O13", "group": "OH", "length_ang": 2.06, "bond_order": 0.52, "charge": -0.93, "hydrogen_bonds_accepted": 1}]}], "barrier": {"at_25_C_kJ_per_mol": {"ωB97M-V": 65.4, "PBE0-D3(BJ)": 64.2, "r²SCAN-D4": 68.7, "LC-ωPBE-D3(BJ)": 67.7, "ωB97M-V in C-PCM": 62.2}, "range_over_the_methods_kJ_per_mol": 6.5, "that_range_as_percent_of_ωB97M-V's_barrier": 10, "by_ωB97M-V_it_runs": "from intermediate 1 to saddle 2", "its_parts_by_ωB97M-V_kJ_per_mol": {"energy_in_a_vacuum": 56.1, "the_continuum": 10.2, "zero_point_energy": -1.7, "thermal_enthalpy": -1.1, "minus_T_times_entropy": 1.9}, "the_same_rise_by_the_structures'_B3LYP-D4_kJ_per_mol": 69.8}, "rates": [{"celsius": 25, "barrier_by_ωB97M-V_kJ_per_mol": 65.4, "log10_of_the_rate_per_second_with_1_mol_per_L_of_etchant": {"ωB97M-V": 1.3, "PBE0-D3(BJ)": 1.5, "r²SCAN-D4": 0.8, "LC-ωPBE-D3(BJ)": 0.9, "ωB97M-V in C-PCM": 1.9}}, {"celsius": 80, "barrier_by_ωB97M-V_kJ_per_mol": 66.0, "log10_of_the_rate_per_second_with_1_mol_per_L_of_etchant": {"ωB97M-V": 3.1, "PBE0-D3(BJ)": 3.3, "r²SCAN-D4": 2.6, "LC-ωPBE-D3(BJ)": 2.8, "ωB97M-V in C-PCM": 3.6}}], "net_reaction": {"about": "That bond's reaction with the neutral reagent, between separate molecules in the continuum with no explicit water, each at 1 mol/L but for water, which is pure. Against eight measured equilibria, ωB97M-V's net reactions are 28 kJ/mol (109%) too favourable for the four in which HF replaces a borate's OH, and 6 (47%) off on average for the rest. Against the NBS tables (Wagman et al., J. Phys. Chem. Ref. Data 11, Suppl. 2, 1982), ωB97M-V in SMD hydrates a lone HF 14 kJ/mol (43%) too weakly, and a water 4 kJ/mol (16%) too strongly, which by itself makes the side with HF too high.", "smiles": "F + [OH][Sn]([OH])([OH])[NH][Sn]([OH])([OH])[OH] >> [NH2][Sn]([OH])([OH])[OH] + [OH][Sn]([OH])([OH])[F]", "free_energy_at_25_C_kJ_per_mol": {"ωB97M-V": -43.2, "PBE0-D3(BJ)": -40.6, "r²SCAN-D4": -49.4, "LC-ωPBE-D3(BJ)": -41.1, "CCSD(T)": -36.0, "ωB97M-V in C-PCM": -39.3}, "energy_without_thermal_terms_by_ωB97M-V_kJ_per_mol": -28.4}, "starts_in_the_search": 11603, "series": ["M(OH)₃–NHM(OH)₃, in which what changes is the element M", "Sn(OH)₃–NHSn(OH)₃ with each etchant"], "structures_ang": {"the separate cluster": ["O -0.736 1.825 3.026", "Sn -0.102 0.301 1.920", "O 1.157 -0.426 3.277", "O -1.590 -0.978 1.607", "N 0.667 0.799 0.124", "Sn 0.310 -0.106 -1.629", "O 0.042 1.099 -3.189", "O -1.360 -1.119 -1.200", "O 1.758 -1.321 -2.240", "H -1.366 2.384 2.542", "H 1.671 -1.172 2.925", "H -1.646 -1.169 0.642", "H 1.508 1.380 0.156", "H -0.626 1.781 -3.000", "H -1.480 -1.911 -1.749", "H 1.793 -1.369 -3.211"], "the reactants' complex": ["O 1.844 0.294 0.890", "Sn -0.157 0.845 1.642", "O 0.717 0.472 3.446", "O -2.069 1.067 2.321", "N -0.813 1.043 -0.438", "Sn -0.301 -0.296 -2.074", "O -0.488 -1.341 1.476", "O -1.384 0.859 -3.316", "O 1.613 0.312 -1.735", "F 1.879 -2.119 1.486", "O -1.298 -1.705 -1.000", "O 0.300 2.830 1.559", "O 0.221 -1.732 -3.428", "H 1.879 0.335 -0.112", "H 0.044 0.522 4.143", "H -2.435 0.214 2.603", "H -1.837 1.080 -0.393", "H 1.992 -0.696 1.123", "H -1.393 0.476 -4.209", "H 2.258 -0.209 -2.239", "H -0.858 -1.583 0.573", "H 0.436 -1.785 1.515", "H 0.755 3.102 2.371", "H -1.208 -2.591 -1.383", "H -0.525 1.985 -0.725", "H 0.827 -1.377 -4.097"], "saddle 1": ["O 1.012 1.935 -0.023", "Sn -0.757 1.210 1.214", "O 0.357 1.663 2.872", "O -1.406 3.141 1.067", "N 0.198 -0.742 0.950", "Sn 0.780 -1.665 -0.950", "O -1.696 0.870 -0.643", "O 1.391 -2.220 -2.815", "O 2.186 -0.172 -0.964", "F -0.346 0.581 -2.570", "O -1.163 -2.106 -1.323", "O -2.318 0.431 2.288", "O 1.562 -3.227 0.063", "H 1.627 2.459 0.516", "H 0.540 0.873 3.404", "H -1.318 3.585 1.924", "H -0.425 -1.413 1.412", "H 1.553 1.172 -0.421", "H 0.686 -2.708 -3.268", "H 2.589 -0.069 -1.841", "H -0.963 0.758 -1.728", "H -2.398 1.519 -0.805", "H -2.995 0.071 1.696", "H -1.732 -1.372 -1.035", "H 1.047 -0.724 1.527", "H 1.988 -3.848 -0.548"], "intermediate 1": ["O -1.255 -0.495 -1.634", "Sn -0.305 1.335 -1.319", "O 0.703 2.995 -0.648", "O 0.689 1.142 -3.105", "N 1.205 0.182 -0.211", "Sn 0.899 -1.283 1.364", "O -1.492 1.477 0.595", "O -1.052 -1.865 0.465", "O 0.418 -2.657 2.799", "F 2.640 -0.737 2.270", "O -0.134 0.230 2.339", "O -1.915 2.388 -2.038", "O 1.824 -2.633 0.132", "H -2.163 -0.357 -1.946", "H 0.187 3.791 -0.846", "H 1.281 1.899 -3.235", "H 1.838 0.887 0.181", "H -1.214 -1.351 -0.426", "H -1.080 -2.812 0.248", "H 1.158 -2.765 3.416", "H -1.014 0.987 1.365", "H -2.365 1.061 0.511", "H -1.824 2.496 -2.998", "H -0.627 -0.118 3.097", "H 1.756 -0.295 -0.932", "H 1.843 -3.504 0.556"], "saddle 2": ["O 1.514 -3.014 -0.908", "Sn 1.024 -1.069 -1.283", "O 0.382 -1.591 -3.162", "O -0.990 -1.665 -0.409", "N 0.239 0.855 -1.307", "Sn -1.241 1.749 1.349", "O -2.051 2.543 3.002", "O 0.513 2.622 0.932", "O -0.272 0.259 2.401", "F -2.237 3.044 0.121", "O 1.547 -0.823 0.934", "O 2.928 -0.412 -1.675", "O -2.405 0.288 0.544", "H 1.911 -3.084 -0.026", "H 0.601 -2.515 -3.357", "H -0.931 -2.357 0.270", "H -0.705 0.833 -1.701", "H -2.611 3.304 2.780", "H 0.745 2.149 0.101", "H -0.889 -0.428 2.696", "H 2.336 -0.265 1.037", "H 0.825 -0.403 1.523", "H 3.541 -1.159 -1.739", "H -1.563 -0.920 -0.024", "H -3.005 0.656 -0.125", "H 0.793 1.403 -1.973"], "the products' complex": ["O 1.656 1.554 -0.409", "Sn 0.781 1.499 1.380", "O 0.384 -0.278 2.194", "O 0.686 3.181 2.476", "N 2.820 1.345 2.337", "Sn -0.944 -1.622 -1.662", "O -1.691 0.476 -1.530", "O 0.912 -0.744 -1.595", "O -2.891 -2.258 -1.742", "F -1.050 -1.195 -3.663", "O -0.079 -3.456 -1.968", "O -1.108 1.803 0.566", "O -1.050 -1.679 0.395", "H 1.380 0.729 -0.897", "H -0.190 -0.794 1.563", "H -0.160 3.630 2.317", "H 3.312 0.505 2.018", "H -1.444 1.003 -0.679", "H 1.604 -1.417 -1.511", "H -3.183 -2.299 -2.665", "H -1.419 1.022 -2.285", "H 3.407 2.151 2.105", "H -1.808 1.674 1.226", "H -0.763 -4.141 -2.018", "H 2.759 1.295 3.359", "H -1.922 -1.983 0.689"]}, "run_times": ["search by a learned potential (OrbMol-v2) plus a model of solvation (26 atoms): 932 s on 32 vCPUs (AMD EPYC).", "convergence of saddles, with the descents to their ends, by B3LYP-D4 in C-PCM water, in PySCF, 4 runs (26 atoms): 496 to 868 s each on 16 vCPUs (AMD EPYC, Intel Xeon).", "relaxation of the lowest candidates by B3LYP-D4 in C-PCM water, in PySCF, 3 runs (26 atoms): 439 to 532 s each on 16 vCPUs (AMD EPYC).", "search by a learned potential (OrbMol-v2) plus a model of solvation, 5 runs (10 to 26 atoms): 97 to 995 s each on 16 vCPUs (AMD EPYC, Intel Xeon).", "vibrations by B3LYP-D4 in C-PCM water, in PySCF, 7 runs (26 atoms): 560 to 966 s each on 32 vCPUs (AMD EPYC).", "def2-TZVPD single points in PySCF, in four functionals in SMD water, and in ωB97M-V also in C-PCM and a vacuum, 7 runs (26 atoms): 708 to 793 s each on 8 vCPUs (AMD EPYC, Intel Xeon).", "relaxation of the lowest candidates by B3LYP-D4 in C-PCM water, in PySCF (16 atoms): 393 s on 8 vCPUs (AMD EPYC).", "vibrations by B3LYP-D4 in C-PCM water, in PySCF (16 atoms): 296 s on 16 vCPUs (AMD EPYC).", "relaxation of the lowest candidates by B3LYP-D4 in C-PCM water, in PySCF, 4 runs (2 to 10 atoms): 12 to 149 s each on 4 vCPUs (AMD EPYC, Intel Xeon).", "vibrations by B3LYP-D4 in C-PCM water, in PySCF, 4 runs (2 to 10 atoms): 7 to 135 s each on 4 vCPUs (AMD EPYC, Intel Xeon).", "search by a learned potential (OrbMol-v2) plus a model of solvation, 3 runs (2 to 10 atoms): 11 to 267 s each on 4 vCPUs (AMD EPYC).", "def2-TZVPD single points in PySCF, in four functionals in SMD water, and in ωB97M-V also in C-PCM and a vacuum, 5 runs (2 to 16 atoms): 11 to 459 s each on 4 vCPUs (AMD EPYC, Intel Xeon)."]}